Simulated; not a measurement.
{"formula": "GaAlAs2", "space_group": "P-4m2", "property": "band gap", "method": {"name": "HSE06, without phonons or spin–orbit coupling, but for the values that name the coupling", "program": "dft", "known_error": "In our tests on 150 semiconductors to which it gave 1 to 4 eV, HSE06 missed the measured gap by 0.3 eV on average, and was up to about 1 eV too narrow in ionic ones."}, "notes": ["The change that spin–orbit coupling makes to the gap is from HSE06 made self-consistent with it.", "In our tests on 16 gaps under 4 eV, HSE06 with the coupling was 0.2 eV narrower than measured on average, and it can be 1 eV narrower in an ionic crystal."], "values": {"band_gap_eV": 1.85, "gap_type": "indirect", "valence_top_at": "Γ", "conduction_bottom_at": "R", "least_direct_gap_eV": 1.91, "least_direct_gap_at": "Γ", "band_gap_with_spin_orbit_eV": 1.73, "least_direct_gap_with_spin_orbit_eV": 1.8}, "structure": {"cell": {"a": 4.014, "c": 5.667}, "sites": [["Ga", "1a", 0, 0, 0], ["Al", "1c", 0.5, 0.5, 0.5], ["As", "2g", 0, 0.5, 0.2506]], "relaxed_in": "r²SCAN", "starting_structure": "a calculated one from the Open Quantum Materials Database"}, "ground_state": {"method": "r²SCAN", "program": "dft", "energy_above_hull_meV_per_atom": 4, "band_gap_eV": 1.47, "magnetic_order": "none"}, "run_times": {"this_property": ["HSE06 single point with band energies (4 atoms, 245 k-points, bands at 2 k-points): 17 s on 16 vCPUs (AMD EPYC).", "r²SCAN+SOC single point with band energies (4 atoms, 64 k-points, with a search for the band edges): 39 s on 4 vCPUs (AMD EPYC).", "HSE06+SOC single point with band energies (4 atoms, 245 k-points, bands at 1 k-point): 66 s on 16 vCPUs (AMD EPYC).", "Together these used 25 vCPU-minutes."]}}